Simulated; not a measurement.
{"formula": "MgTi2O5", "space_group": "Cmcm", "property": "relaxed structure and ground state", "method": {"name": "B3LYP", "program": "dft", "in_general": "The crystal is relaxed with density functional theory in a plane-wave PAW code, using B3LYP, a hybrid functional that was fitted to molecules, with a fifth of exact exchange, with spin. DFT starts from a learned potential's guess (PET-MAD or PET-OMat) where that lies near the starting structure, and from the starting structure too where the guess goes far. A few collinear magnetic orders are tried wherever a moment survives, and the relaxation keeps the starting symmetry unless such an order lowers it. All this is at 0 K, for perfectly ordered crystals, without zero-point energy, spin–orbit coupling, a Hubbard U or long-range dispersion forces. Here r²SCAN relaxes each crystal first and searches its magnetic orders. B3LYP then relaxes it again on a coarser k-mesh, and its energy is corrected to the usual mesh by the change that r²SCAN shows between the two. In HSE06, where we tested it, that leaves an error of about 2 meV per atom in an insulator, and up to 20 in a metal. Where both functionals give a crystal no moments and a gap of over 0.15 eV, and r²SCAN shows that the coarser mesh displaces its structure, that is corrected in the same way.", "caveats": ["Real samples have Mg and Ti partly exchanged. This is the fully ordered structure."]}, "values": {"volume_Å3_per_atom": 11.51, "density_g_per_cm3": 3.61, "band_gap_eV": 4.75, "least_direct_gap_eV": 4.79, "magnetic_order": "none"}, "structure": {"cell": {"a": 3.731, "b": 9.775, "c": 10.101}, "sites": [["Mg", "4c", 0, 0.1938, 0.25], ["Ti", "8f", 0, 0.1323, 0.5682], ["O", "4c", 0, 0.7835, 0.25], ["O", "8f", 0, 0.0458, 0.1123], ["O", "8f", 0, 0.3136, 0.0626]], "relaxed_in": "B3LYP", "starting_structure": "a calculated one from the Materials Project", "before_relaxation": {"space_group": "Cmcm", "cell": {"a": 3.741, "b": 9.735, "c": 10.001}, "sites": [["Mg", "4c", 0, 0.1964, 0.25], ["Ti", "8f", 0, 0.1333, 0.5667], ["O", "4c", 0, 0.7832, 0.25], ["O", "8f", 0, 0.0469, 0.1132], ["O", "8f", 0, 0.3134, 0.0621]]}}, "notes_on_the_results": {"notes": ["Relaxed MgTi₂O₅: space group Cmcm, 16 atoms in the primitive cell, 11.51 Å³ per atom, 3.61 g/cm³", "Neighbours: Mg has 6 O (2 at 2.01, 2 at 2.06 and 2 at 2.23 Å). Ti has 6 O at 1.80 to 2.21 Å [TiO₆ octahedron, uneven bonds, angles 76 to 106°]. O1 has 2 Ti at 2.01 Å and 2 Mg at 2.06 Å. O2 has 2 Ti at 1.80 and 2.01 Å and 1 Mg at 2.01 Å. O3 has 3 Ti (2 at 1.94 and 1 at 2.21 Å, the nearest two 148° apart) and 1 Mg at 2.23 Å. The shortest Ti–Ti distance is 2.93 Å, Mg–Ti 3.12 Å and Mg–Mg 3.73 Å.", "Formation energy: −3.335 eV per atom, from hcp Mg (space group P6_3/mmc), hcp Ti (space group P6_3/mmc) and O₂ molecules.", "Magnetism: no moments.", "r²SCAN had relaxed the crystal to 11.35 Å³ per atom.", "Band gap (B3LYP): 4.75 eV, indirect, from Γ to the zone-boundary point k = (0, 1, 0). The least direct gap is 4.79 eV, at Γ. On this structure r²SCAN's gap is 3.28 eV, and its least direct gap is 3.32 eV. Here k is in the reciprocal axes of the conventional cell."]}, "run_times": {"this_calculation": ["r²SCAN single point, 4 runs (16 atoms): from 11 s (24 k-points) to 36 s (240 k-points) on 4 vCPUs (Intel Xeon), summing to 1.7 min.", "r²SCAN relaxation (16 atoms, 48 k-points, 5 steps): 55 s on 4 vCPUs (Intel Xeon).", "B3LYP relaxation (16 atoms, 24 k-points, 7 steps): 1.8 min on 16 vCPUs (Intel Xeon).", "r²SCAN single point with band energies (16 atoms, 48 k-points, bands at 84 k-points): 5 s on 16 vCPUs (Intel Xeon).", "r²SCAN single point with band energies (16 atoms, 48 k-points, bands at 21 k-points): 10 s on 4 vCPUs (Intel Xeon).", "B3LYP single point with band energies (16 atoms, 30 k-points, bands at 3 k-points): 28 s on 16 vCPUs (Intel Xeon).", "Together these used 48 vCPU-minutes."]}}